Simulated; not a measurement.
{"property": "migration barrier of a dopant or an impurity", "host": "LaAlO3", "host_structure": "rhombohedral", "guest": "Ti", "defect": "interstitial Ti", "charge": 2, "unpaired_electrons": 0, "choice_of_charge": "A rough first look in r²SCAN tried the charges +4, +3 and +2. This one was taken as the lowest of those over part of the gap. It needn't be the stable one at a given Fermi level.", "definition": "The highest point of the lowest path that was found on which the guest can travel without end in at least one direction, counted from the defect's lowest form (a form is a relaxed local minimum), at a fixed charge and spin. As for diffusion in equilibrium, the path needn't pass through that form, though a guest that starts there has to get out of it first. The guest may take a host atom's site while that atom stays beside it (within 3.3 Å for the lowest form, unless the path has a lower one, and about 4.7 Å on the way, or 0.3 Å more in the larger cell). It leaves out the energy to form the defect, and any trapping at others.", "method": "Plane-wave PAW DFT in our DFT code, on the host's r²SCAN lattice, with the supercell fixed and all atoms free. Forms were relaxed from many starts and joined by climbing-image elastic bands, in r²SCAN at 420 eV, in 80 sites with one mean-value k-point. The search then went on from its low forms and hops in 270 sites with the Γ point. In all it took 130 relaxations and 98 bands in r²SCAN. r²SCAN's barrier is from single points on the deciding structures, at 520 eV with one mean-value k-point. HSE06's adds to each of those the change from r²SCAN to HSE06 in the 80-site cell, where both relaxed the forms and the bands. HSE06 had no search of its own. The barrier has no spin polarisation. Single points at 420 eV, with the searches' k-points, then tested the lowest form and the highest saddle against r²SCAN's triplet and, if that lay under 2.5 eV above, against a start with opposite spins. Warnings about magnetism can come from those. A charged cell has a uniform background, and no correction, which would nearly cancel in a barrier. There is no zero-point, thermal, spin–orbit or added dispersion term.", "known_errors": "Against measured barriers of interstitials, r²SCAN missed 13 in covalent semiconductors, mostly silicon, by 0.11 eV on average (at worst 0.75 too low); 5 of H, Li and He in TiO₂, SnO₂ and In₂O₃ by 0.42 eV on average (at worst 1.15 too low); and 10 loosely measured ones, most in nitrides, by 0.43 eV on average (at worst 1.15 too low). HSE06 did about as well. None was of a halogen or in HfO₂, ZrO₂ or Al₂O₃, and a measured barrier can include trapping or be along a harder direction. The search can miss a lower form or path. A second one, with other random starts and twice the effort, moved 3 of 97 barriers by over 0.1 eV. VASP, on the same structures, came within 0.02 eV of 18 r²SCAN barriers of closed-shell defects in hosts with a gap, on average, and 0.11 at worst.", "doubts": ["Some of these results are doubtful; see the notes after them."], "migration_barrier_eV": {"r2SCAN": 1.18, "HSE06": 1.14}, "r2SCAN_barrier_is_for_travel": "along [1 2 -1]", "directions": {"about": "These are r²SCAN's as relaxed, and those by extent count from form A. Directions and planes are in the conventional cell, and stand for their equivalents, which together may span more dimensions than one path does. All but the lowest had a lighter search, and so are upper bounds.", "r2SCAN_barriers_by_extent_of_travel_eV": {"along [1 2 -1]": 1.17, "in all three dimensions": 1.22}}, "path": {"about": "Structures and energies here are r²SCAN's as relaxed, before the final single points, and energies count from form A. A letter stands for all of a form's copies by symmetry, and a hop may be taken either way. Up to five of the lowest forms are listed, with those on the path. Other atoms than those named may lie well off their sites.", "forms": {"A": {"r2SCAN_energy_eV": 0.0, "is": "Ti between the sites. Nearest to the guest are 4 O at 1.91 Å."}, "B": {"r2SCAN_energy_eV": 1.13, "is": "Ti between the sites. Nearest to the guest are 3 O at 1.86 to 1.95 Å, 2 O at 2.16 Å and 1 La at 2.25 Å."}, "C": {"r2SCAN_energy_eV": 1.46, "is": "Ti on a site of Al, with a displaced Al atom 2.9 Å from it. Nearest to the guest are 6 O at 1.93 to 2.00 Å."}}, "hops": [{"hop": 1, "between": ["A", "B"], "largest_moves": "Ti by 1.3 Å", "r2SCAN_energies_along_it_eV": [0.0, 0.06, 0.31, 1.07, 1.17, 1.13], "is_the_highest": true, "its_moments_or_occupations_change_on_the_way": true}], "a_sequence_of_hops_that_repeats": [1, 1], "at_the_highest_saddle": "Nearest to the guest are 2 O at 1.85 to 1.88 Å, 3 O at 2.16 to 2.22 Å and 1 La at 2.26 Å."}, "other_spins_with_energies_over_this_lowest_form": [{"unpaired_electrons": 2, "lowest_form_eV": {"r2SCAN": 0.0, "HSE06": 0.0}, "top_of_its_path_eV": {"r2SCAN": 0.64, "HSE06": 0.59}}], "r2SCAN_as_relaxed_by_sites_in_the_supercell_eV": {"80": 1.25, "270": 1.17, "80, for the larger cell's form and saddle": 1.33}, "structures": {"about": "The cells are the host's r²SCAN ones. The atoms are those within 4.5 Å of the guest, in Å from it, as r²SCAN relaxed them. The saddle needn't lie beside the lowest form.", "space_group": "R-3c (167)", "conventional_cell_ang": [[5.368, 0.0, 0.0], [-2.684, 4.649, 0.0], [0.0, 0.0, 13.11]], "supercell_ang": [[-8.052, -4.649, 13.11], [-8.052, 4.649, -13.11], [0.0, -9.297, -13.11]], "lowest_form": ["Ti 0.00 0.00 0.00", "O -0.11 -1.49 -1.19", "O 0.11 1.49 1.18", "O -1.46 -0.71 1.01", "O 1.45 0.72 -1.01", "La 1.84 -1.08 1.50", "La -1.84 1.08 -1.50", "Al 1.38 -0.80 -2.26", "Al -1.39 0.80 2.26", "Al -1.39 -2.40 0.00", "Al 1.39 2.40 0.00", "O 0.11 -2.95 1.10", "O -0.11 2.95 -1.11", "O -0.07 -0.17 3.29", "O 0.07 0.17 -3.29", "O 2.61 -1.72 -1.08", "O -2.61 1.72 1.08", "O 2.80 1.69 1.10", "O -2.80 -1.69 -1.11", "O 1.22 -2.28 -3.35", "O -1.22 2.28 3.35", "O -1.24 -3.91 -1.04", "O 1.24 3.92 1.04", "O 2.78 -0.06 -3.21", "O -2.78 0.06 3.21", "O -2.59 -3.16 1.17", "O 2.59 3.16 -1.17", "La -1.34 -2.34 3.30", "La 1.34 2.34 -3.30", "La 1.35 -3.89 -1.09", "La -1.36 3.90 1.09", "O 2.68 0.10 3.33", "La 1.36 2.33 3.32", "O -2.68 -0.10 -3.33", "La -1.37 -2.33 -3.32", "La 4.07 0.77 -1.09", "La -4.07 -0.77 1.09", "O 4.10 -0.73 1.04", "O -4.10 0.73 -1.04", "O 1.49 -2.42 3.42", "O -1.49 2.42 -3.42", "O 2.84 -3.22 1.19", "O -2.84 3.22 -1.19"], "highest_saddle": ["Ti 0.00 0.00 0.00", "O -1.82 -0.30 0.13", "O 0.09 1.87 0.14", "O -0.15 -0.81 -1.99", "O 0.14 -2.15 0.20", "O -0.14 0.31 2.20", "La 2.22 -0.42 0.21", "Al -1.49 1.42 1.41", "Al -1.43 -1.93 -1.03", "O 1.61 1.25 -1.99", "La -1.42 1.36 -2.18", "Al 1.45 2.80 -0.96", "La -1.35 -1.87 2.38", "Al 1.40 -0.25 -3.09", "O 1.67 -1.83 2.37", "O -2.57 2.28 0.22", "O 2.89 2.12 0.16", "O 2.74 -1.23 -2.06", "O 2.74 0.66 2.37", "Al 1.41 -0.28 3.41", "O -2.78 -1.31 -2.11", "O -2.79 0.73 2.42", "O -2.54 -2.83 0.13", "Al 1.42 -3.33 1.27", "O -1.08 2.86 2.39", "La 1.44 2.84 2.36", "O 2.93 -2.70 0.16", "O 0.00 3.44 -2.04", "O -1.05 -3.40 -2.02", "La -4.14 -0.27 0.15", "La 1.44 -3.38 -2.06", "O 0.14 0.67 -4.20", "O 4.36 -0.29 0.17", "O 1.26 4.30 0.19"]}, "notes_on_the_results": {"doubts": ["At the highest saddle the closed shell isn't the lowest electronic state. With opposite spins free to part, and no net moment, a single point is lower in r²SCAN by 0.13 eV; in HSE06, on r²SCAN's structure in the smaller cell, by 0.14 eV; in HSE06, at its own highest saddle in the smaller cell, by 0.12 eV. In r²SCAN a state with two unpaired electrons is 0.17 eV lower than the closed shell. The barrier as calculated is the closed shell's, and so may be too high.", "If the spin changes on the way, to 2 unpaired electrons, the barrier in r²SCAN could be as low as 0.64 eV. The crossing between the spins wasn't calculated.", "If the spin changes on the way, to 2 unpaired electrons, the barrier in HSE06 could be as low as 0.59 eV. The crossing between the spins wasn't calculated."]}, "warnings_in_any_run_including_those_set_aside": {"cutoff_below_recommended": "The cutoff of 420 eV is below the recommended 500 eV.", "changed_orbitals": "An atom's p, d or f electrons moved to other orbitals or atoms between two SCF runs.", "changed_spin": "The magnetic moment of an atom or the cell changed by 0.3 Bohr magnetons between two SCF runs.", "lost_moment": "An atom or the cell lost its initial magnetic moment.", "neb_electronic_states": "The barrier may be based on energies from two different electronic states.", "barrier_in_doubt": "The path is highest at an end point, so it has no barrier, to the accuracy of force_tolerance.", "neb_end_point": "The first end point is at least 0.031 eV higher than another geometry on the same side of the energy maximum, so the barrier from this end point is underestimated."}, "run_times": ["a first look at one charge, with several r²SCAN relaxations side by side, in our DFT code (81 atoms): 546 s on 16 vCPUs (AMD EPYC).", "a stretch of the search, which is many r²SCAN relaxations and elastic bands, in our DFT code, 8 runs (81 to 271 atoms): 638 to 7,429 s each on 16 vCPUs (AMD EPYC).", "a stretch of the search, which is many r²SCAN relaxations and elastic bands, in our DFT code, 2 runs (81 to 271 atoms): 3,187 to 4,172 s each on 32 vCPUs (AMD EPYC).", "r²SCAN single point, in our DFT code, 6 runs (81 atoms): 10 to 20 s each on 16 vCPUs (AMD EPYC).", "r²SCAN single point, at the higher cutoff and on the finer mesh, in our DFT code, 9 runs (271 atoms): 86 to 214 s each on 16 vCPUs (AMD EPYC).", "relaxations in r²SCAN and then in HSE06, in our DFT code, 3 runs (81 atoms): 75 to 258 s each on 16 vCPUs (AMD EPYC).", "elastic bands in r²SCAN and then in HSE06, with their ends' relaxations, in our DFT code, 6 runs (81 atoms): 1,036 to 2,934 s each on 16 vCPUs (AMD EPYC).", "HSE06 single point, in our DFT code, 2 runs (81 atoms): 60 to 119 s each on 16 vCPUs (AMD EPYC).", "r²SCAN single points that test a closed shell against spin-polarised states, in our DFT code (271 atoms): 690 s on 16 vCPUs (AMD EPYC).", "r²SCAN and HSE06 single points that test a closed shell against spin-polarised states, in our DFT code, 2 runs (81 atoms): 562 to 607 s each on 16 vCPUs (AMD EPYC)."]}